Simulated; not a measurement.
{"formula": "Tl3La2NdSe6", "space_group": "C2/m", "property": "Bader charges", "method": {"name": "r²SCAN+rVV10, with Bader's analysis of the density", "program": "our DFT code", "known_error": "In our tests on ten compounds of lanthanides with 4f in the core, our DFT code's charge on the lanthanide was 0.03 to 0.08 e higher than VASP's, and no other element's differed by more."}, "notes": ["A Bader charge is not an oxidation state: in a salt it's usually smaller, and in an alloy it also counts how the atoms share the space.", "Our own script averages the atoms' charges, and gives any maximum of the density on a bond between two like atoms of a non-metal or metalloid to those atoms.", "The values leave out spin–orbit coupling.", "The remaining notes are on the crystal's structure and ground state.", "Nd is calculated as trivalent, with its 4f electrons held in the core, so their moment and levels are left out. Its PAW file is pslibrary's, regenerated with an added f projector that was set by agreement with VASP.", "The gap in r²SCAN+rVV10 is typically 20 to 30% too narrow, by our tests.", "The ground state's values with spin–orbit coupling are our DFT code's without it, plus the changes that VASP finds in r²SCAN, since our DFT code can't add it with our PAW files that hold 4f electrons in the core."], "structure": {"cell": {"a": 7.535, "b": 13.05, "c": 8.028, "beta": 108.22}, "sites": [["Tl", "2a", 0, 0, 0], ["Tl", "4g", 0, 0.333, 0], ["La", "4h", 0, 0.1666, 0.5], ["Nd", "2d", 0, 0.5, 0.5], ["Se", "4i", 0.2427, 0, 0.7153], ["Se", "8j", 0.2359, 0.3355, 0.7141]], "relaxed_in": "r²SCAN+rVV10", "starting_structure": "a calculated one from the Alexandria database"}, "values": {"mean_charges_e": {"Tl": 0.56, "La": 1.83, "Nd": 1.86, "Se": -1.2}, "mean_basin_volumes_Å3": {"Tl": 31.8, "La": 22.2, "Nd": 20.2, "Se": 35.8}}, "ground_state": {"method": "r²SCAN+rVV10", "program": "our DFT code", "energy_above_hull_meV_per_atom": 0, "magnetic_order_without_4f_moments": "none"}, "run_times": {"this_property": ["Our DFT code, r²SCAN+rVV10 single point with Bader charges (12 atoms, 5×5×5 k-mesh): 19 s on 16 vCPUs (Intel Xeon)."]}}